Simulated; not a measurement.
{"property": "formation energy and charge levels of a defect in a 2D semiconductor or insulator", "host": "monolayer HfSe₂ (1T)", "formula": "HfSe2", "defect": "a vacancy on a site of Se beside a vacancy on a site of Se in the same plane of atoms", "symbol": "v_Se–v_Se", "series": ["Atoms on a site of Se, beside a vacancy on a site of Se in the same plane of atoms, in monolayer HfSe₂, with what is put in changing", "Monolayers with a vacancy on the site of an anion beside a vacancy on the site of an anion in the same plane of atoms, with the host changing"], "method": "Plane-wave PAW DFT in our DFT code, on a free-standing monolayer that repeats only in its plane, with no symmetry and no vibrations. r²SCAN+rVV10 made 74 rough relaxations in a cell of 36 sites at one k-point, from different sites, remade bonds, random moves and net spins, and from the lowest neutral shapes among 120 relaxations in the learned potential PET-MAD and in another. r²SCAN+rVV10 relaxed the lowest few at each charge in the main cell of 108 sites at Γ, and HSE06, which has no dispersion here, relaxed the lowest few of those, and each charge's shape at the next. r²SCAN+rVV10 also tried HSE06's lowest. rev-vdW-DF2 relaxed only r²SCAN+rVV10's lowest, or failing that HSE06's. Each of these three functionals has its own lattice, which is held. Forces were brought under 0.025 eV/Å. The charges from −2 to +2 were tried. The screened hybrid is a single point on HSE06's structure. It is r²SCAN with a share of exact exchange that follows the sheet's calculated screening, from 8% at short range to 100% at long range. Spin–orbit coupling is only in the values that name it, which are single points with any moment along the normal. Each listed charge's lowest state in the main cell was tested by our DFT code's search for lower electronic states. A charged cell is corrected to a lone defect by our own form of the dielectric-slab correction (after Komsa and others, Phys. Rev. X 4, 031044), with r²SCAN+rVV10's static polarisabilities and the far atoms' potentials.", "lab_check_and_known_error": "This kind missed its lab check for levels, sites and ionisation energies, and passed it for the type of doping. The levels were measured by tunnelling in Mo and W dichalcogenides on substrates, while these sheets are free, and are themselves uncertain by 0.1 to 0.35 eV. With spin–orbit shifts added, HSE06's one-electron levels missed 21 measured depths by 0.30 eV on average (14% of the gap, against a mark of 10%), mostly by being shallower, and ordered 87% of clearly different pairs rightly. Its charge transition levels missed 12 by 0.29 eV (15%), the screened hybrid's by 0.27 (14%), and both ordered only 55% rightly. HSE06 had the measured type of doping in 24 of 26 cases, and the site, shape or spin in 10 of 14, some of them measured on thicker crystals, and two hosts' ionisation energies missed by 3% on average. Before doubtful measurements were set aside those were 25 of 29, 10 of 15 and, for three hosts, 6%. No formation energy was checked against a measurement. In r²SCAN+rVV10, and mostly in Mo and W dichalcogenides, a cell about twice as large moved formation energies and levels by 0.02 eV on average (under 1% of the mean energy or gap), though a shallow carrier's can move by 0.2. In that functional VASP repeated 49 formation energies to 0.02 eV on average (0.7% of their mean size), and 99 levels to under 0.01 eV (0.3% of the gap). In 59 cases from across this kind, a search with three times the starts found an HSE06 state that was over 0.1 eV lower (4% of a typical gap) at 10 of 195 charges, by up to 0.85 eV, though at none in a Mo or W dichalcogenide.", "definitions": "A defect counts as named while its guests stay near their sites and no other atom leaves its own by most of a bond. Other defects of the same atoms, such as swaps, weren't searched in full. Charge transition levels are thermodynamic, between the lowest shapes and spins found at each charge, and include the weakly screened energy of charging a sheet in vacuum. Of the band gaps, only the screened hybrid's and G₀W₀'s have that energy too, so a level just beyond another method's edge (a negative depth) can be inside a free sheet's gap. The screened hybrid's depths can be a few tenths of an eV too large, as its gap is mostly wider than G₀W₀'s and lacks spin–orbit coupling. A substrate or a dielectric would narrow the gap, and make donors and acceptors shallower. A carrier spreads over the cell if its mean weight on the outer half of the atoms is over 60% of that on all. A charge that is only such a carrier isn't counted, and a method that doesn't hold a charge has no value for its levels. A defect that is positive at mid-gap acts as a donor, and one that is negative as an acceptor, while a neutral one may still be a deep trap. There two charges are given where a level lies within 0.1 eV, and a neutral defect's spread carrier counts as given up. The screening length is 2π times the in-plane polarisability. One-electron levels are Kohn–Sham eigenvalues above that method's valence band, aligned by the far atoms with no charge correction. They're among the ten bands on either side of the last filled one, less those that spread over the cell. Without spin or spin–orbit coupling each holds two electrons. HSE06's solid reservoirs have r²SCAN+rVV10's cells, which are scaled to its own minimum unless they hold layers, chains or molecules. In a limit that is rich in one of the host's elements, the monolayer sets the other's, and no further compound is considered. A method in which the monolayer is unstable against its elements has no such limits. Heights count from the bent sheet, and nearest atoms are in Å from the defect's middle, with z along the normal. Moments are Hirshfeld's. A small v is a vacancy.", "notes": ["v_Se–v_Se(+2) has another spin within 0.05 eV in HSE06, so its spin is undecided.", "v_Se–v_Se(+2) fits the model of its charge poorly, so its correction is less sure.", "v_Se–v_Se(+1) is counted, in r²SCAN+rVV10 and the runs that start from it, with a net spin of 1 μB.", "v_Se–v_Se(+1) has another spin within 0.05 eV in HSE06, so its spin is undecided.", "v_Se–v_Se(0) is counted, in r²SCAN+rVV10 and the runs that start from it, with a net spin of 0 μB.", "v_Se–v_Se(0) has another spin within 0.05 eV in HSE06, so its spin is undecided.", "At the charge -1, r²SCAN+rVV10 didn't hold a further electron at the defect.", "At the charge -2, r²SCAN+rVV10 didn't hold a further electron at the defect.", "The charge +3 wasn't tried, and may be stable too."], "host_values": {"lattice_constants_Å": {"HSE06": [3.771], "r²SCAN+rVV10": [3.755], "rev-vdW-DF2": [3.75]}, "bonds_in_HSE06_Å": {"Hf–Se": [2.68]}, "band_gap_eV": {"HSE06": 1.36, "screened hybrid": 2.06, "r²SCAN+rVV10": 0.95, "rev-vdW-DF2": 0.57, "r²SCAN+rVV10 with spin–orbit coupling": 0.78, "G₀W₀ from r²SCAN, on HSE06's structure": 2.03}, "valence_band_from_the_vacuum_eV": {"HSE06": -6.14, "screened hybrid": -6.49, "r²SCAN+rVV10": -5.9, "rev-vdW-DF2": -5.69, "r²SCAN+rVV10 with spin–orbit coupling": -5.71}, "static_screening_length_in_r²SCAN+rVV10_Å": 133.8, "formation_energy_eV_per_formula_unit": {"HSE06": -4.65, "r²SCAN+rVV10": -4.4, "rev-vdW-DF2": -3.82}}, "formation_energy_when_neutral_eV": {"caution": "Some of these results are doubtful; see the notes after them.", "from solid Se (P3_121)": {"HSE06": 7.31, "r²SCAN+rVV10": 7.1, "rev-vdW-DF2": 5.7}, "Hf-rich": {"HSE06": 2.67, "r²SCAN+rVV10": 2.7, "rev-vdW-DF2": 1.87}, "Se-rich": {"HSE06": 7.31, "r²SCAN+rVV10": 7.1, "rev-vdW-DF2": 5.7}, "notes_on_the_results": {"caution": ["A carrier spreads over the cell, so this value depends on the cell's size. In r²SCAN+rVV10 it moves by +0.51 eV from Γ to the zone's boundary. At the charge 0, r²SCAN+rVV10 has another shape or spin than HSE06, and rev-vdW-DF2 starts from that."]}}, "energy_to_part_it_into_its_two_neutral_defects_eV": {"HSE06": -0.28, "r²SCAN+rVV10": -0.29, "rev-vdW-DF2": -0.27}, "charge_with_the_Fermi_level_at_mid_gap": {"HSE06": "+2", "screened hybrid": "+2", "r²SCAN+rVV10": "+2 or +1", "rev-vdW-DF2": "+1"}, "charges_stable_within_the_gap": {"HSE06": [2, 1, 0], "screened hybrid": [2, 1, 0]}, "charge_transition_levels": [{"transition": "(+2/+1)", "caution": "Some of these results are doubtful; see the notes after them.", "from_the_vacuum_eV": {"HSE06": -5.29, "screened hybrid": -5.29, "r²SCAN+rVV10": -5.42, "rev-vdW-DF2": -5.6, "r²SCAN+rVV10 with spin–orbit coupling": -5.41}, "above_the_valence_band_eV": {"HSE06": 0.85, "screened hybrid": 1.2, "r²SCAN+rVV10": 0.48, "rev-vdW-DF2": 0.1, "r²SCAN+rVV10 with spin–orbit coupling": 0.31}, "below_the_conduction_band_eV": {"HSE06": 0.51, "screened hybrid": 0.85, "r²SCAN+rVV10": 0.47, "rev-vdW-DF2": 0.47, "r²SCAN+rVV10 with spin–orbit coupling": 0.47}, "notes_on_the_results": {"caution": ["A carrier spreads over the cell, so this is a shallow, band-like level whose depth is mostly set by the cell's size, above all in the screened hybrid. In r²SCAN+rVV10 it moves by +0.05 eV from Γ to the zone's boundary. At the charge +1, r²SCAN+rVV10 has another shape or spin than HSE06, and rev-vdW-DF2 starts from that."]}}, {"transition": "(+1/0)", "caution": "Some of these results are doubtful; see the notes after them.", "from_the_vacuum_eV": {"HSE06": -5.0, "screened hybrid": -5.0, "r²SCAN+rVV10": -5.14, "rev-vdW-DF2": -5.32, "r²SCAN+rVV10 with spin–orbit coupling": -5.13}, "above_the_valence_band_eV": {"HSE06": 1.14, "screened hybrid": 1.5, "r²SCAN+rVV10": 0.76, "rev-vdW-DF2": 0.38, "r²SCAN+rVV10 with spin–orbit coupling": 0.59}, "below_the_conduction_band_eV": {"HSE06": 0.22, "screened hybrid": 0.56, "r²SCAN+rVV10": 0.2, "rev-vdW-DF2": 0.19, "r²SCAN+rVV10 with spin–orbit coupling": 0.19}, "notes_on_the_results": {"caution": ["A carrier spreads over the cell, so this is a shallow, band-like level whose depth is mostly set by the cell's size, above all in the screened hybrid. In r²SCAN+rVV10 it moves by +0.06 eV from Γ to the zone's boundary. At the charge +1, r²SCAN+rVV10 has another shape or spin than HSE06, and rev-vdW-DF2 starts from that. At the charge 0, r²SCAN+rVV10 has another shape or spin than HSE06, and rev-vdW-DF2 starts from that."]}}], "agreement_of_the_methods": "HSE06, r²SCAN+rVV10 and rev-vdW-DF2 agree on the sign of the formation energy from the elements, and span 1.61 eV, or 22% of the largest. HSE06, screened hybrid, r²SCAN+rVV10 and rev-vdW-DF2 disagree on its charge at mid-gap, though a level lies close to there. From the vacuum, the 4 functionals' (+2/+1) levels span 0.31 eV, or 23% of HSE06's gap. From the vacuum, the 4 functionals' (+1/0) levels span 0.32 eV, or 23% of HSE06's gap.", "states": [{"charge": 2, "method": "HSE06", "net_spin_μB": 2, "structure": "One Se lies 1.61 Å inwards and 0.42 Å sideways from a site of Se, with 3 Hf at 2.52 and 2.71 (×2) Å. A site of Se is empty, and around it Hf–Hf is 4.10, 4.43 and 4.79 Å, against 3.77 Å in the perfect sheet. A site of Se is empty, and around it Hf–Hf is 4.10, 4.43 and 4.79 Å, against 3.77 Å in the perfect sheet. The sheet bends by 0.4 Å across the cell.", "largest_moments_μB": ["Hf 0.08", "Hf 0.08", "Hf 0.08", "Hf 0.08", "Hf 0.08", "Hf 0.07", "Hf 0.07"], "Bader_charges_e": ["Se -1.17"], "electrons_spread_over_the_cell": 2, "one_electron_levels_in_the_gap_eV": {"HSE06": [], "r²SCAN+rVV10 with spin–orbit coupling": []}, "charge_correction_eV": 1.88, "nearest_atoms": ["Se 0.20 0.11 0.00", "Hf -1.84 -1.06 -0.89", "Hf 2.80 -0.61 0.16", "Hf 0.88 2.73 0.16", "Hf -3.52 2.65 -0.40", "Hf 0.54 -4.37 -0.40", "Se 2.61 1.51 1.75", "Se -1.16 3.38 -1.37", "Se 2.34 -2.70 -1.38", "Se -3.25 4.53 1.41", "Se 2.30 -5.08 1.41", "Se -1.32 -5.02 1.28", "Se -5.01 1.37 1.28", "Se -3.13 -1.81 1.11", "Se 4.38 -1.87 1.68", "Se 0.57 4.73 1.69", "Se 4.41 0.43 -1.45", "Se 2.57 3.61 -1.45", "Se -1.32 -3.22 -2.04", "Se -3.45 0.47 -2.04"], "next_states_found": [{"higher_by_eV": {"HSE06": 0.04}, "net_spin_μB": 0, "structure": "One Se lies 1.79 Å inwards and 0.44 Å sideways from a site of Se, with 3 Hf at 2.52 and 2.72 (×2) Å. A site of Se is empty, and around it Hf–Hf is 4.10, 4.41 and 4.76 Å, against 3.77 Å in the perfect sheet. A site of Se is empty, and around it Hf–Hf is 4.10, 4.41 and 4.76 Å, against 3.77 Å in the perfect sheet. The sheet bends by 0.4 Å across the cell."}]}, {"charge": 1, "method": "HSE06", "net_spin_μB": 3, "structure": "One Se lies 1.75 Å inwards and 0.43 Å sideways from a site of Se, with 3 Hf at 2.52 and 2.71 (×2) Å. A site of Se is empty, and around it Hf–Hf is 4.11, 4.43 and 4.77 Å, against 3.77 Å in the perfect sheet. A site of Se is empty, and around it Hf–Hf is 4.11, 4.43 and 4.77 Å, against 3.77 Å in the perfect sheet. The sheet bends by 0.4 Å across the cell.", "largest_moments_μB": ["Hf 0.10", "Hf 0.10", "Hf 0.10", "Hf 0.10", "Hf 0.10", "Hf 0.10", "Hf 0.09"], "Bader_charges_e": ["Se -1.18"], "electrons_spread_over_the_cell": 3, "one_electron_levels_in_the_gap_eV": {"HSE06": [], "r²SCAN+rVV10 with spin–orbit coupling": []}, "charge_correction_eV": 0.54, "nearest_atoms": ["Se 0.19 0.11 0.11", "Hf -1.84 -1.06 -0.81", "Hf 2.81 -0.61 0.19", "Hf 0.88 2.73 0.19", "Hf 0.54 -4.38 -0.36", "Hf -3.52 2.66 -0.36", "Se 2.64 1.52 1.78", "Se 2.34 -2.69 -1.34", "Se -1.16 3.37 -1.34", "Se -3.25 4.55 1.43", "Se 2.31 -5.09 1.43", "Se -1.32 -5.03 1.31", "Se -5.02 1.38 1.31", "Se -3.15 -1.82 1.16", "Se 4.40 -1.87 1.70", "Se 0.58 4.74 1.70", "Se 4.40 0.42 -1.44", "Se 2.56 3.60 -1.44", "Se -1.31 -3.20 -1.99", "Se -3.43 0.46 -1.99"], "next_states_found": [{"higher_by_eV": {"HSE06": 0.0}, "net_spin_μB": 1, "structure": "One Se lies 1.77 Å inwards and 0.43 Å sideways from a site of Se, with 3 Hf at 2.52 and 2.72 (×2) Å. A site of Se is empty, and around it Hf–Hf is 4.10, 4.43 and 4.77 Å, against 3.77 Å in the perfect sheet. A site of Se is empty, and around it Hf–Hf is 4.10, 4.43 and 4.77 Å, against 3.77 Å in the perfect sheet. The sheet bends by 0.4 Å across the cell."}]}, {"charge": 0, "method": "HSE06", "net_spin_μB": 2, "structure": "One Se lies 1.71 Å inwards and 0.43 Å sideways from a site of Se, with 3 Hf at 2.52 and 2.72 (×2) Å. A site of Se is empty, and around it Hf–Hf is 4.11, 4.43 and 4.77 Å, against 3.77 Å in the perfect sheet. A site of Se is empty, and around it Hf–Hf is 4.11, 4.43 and 4.78 Å, against 3.77 Å in the perfect sheet. The sheet bends by 0.3 Å across the cell.", "largest_moments_μB": ["Hf 0.09", "Hf 0.09", "Hf 0.08", "Hf 0.08", "Hf 0.07", "Hf 0.07", "Hf 0.06"], "Bader_charges_e": ["Se -1.18"], "electrons_spread_over_the_cell": 4, "one_electron_levels_in_the_gap_eV": {"HSE06": [], "r²SCAN+rVV10 with spin–orbit coupling": []}, "nearest_atoms": ["Se 0.19 0.11 0.13", "Hf -1.84 -1.06 -0.79", "Hf 2.81 -0.61 0.19", "Hf 0.88 2.74 0.19", "Hf -3.52 2.66 -0.36", "Hf 0.55 -4.38 -0.36", "Se 2.65 1.52 1.77", "Se -1.16 3.37 -1.34", "Se 2.34 -2.70 -1.35", "Se 2.31 -5.09 1.44", "Se -3.25 4.55 1.44", "Se -1.31 -5.04 1.32", "Se -5.02 1.38 1.32", "Se -3.15 -1.82 1.19", "Se 4.39 -1.86 1.71", "Se 0.58 4.74 1.71", "Se 2.57 3.61 -1.44", "Se 4.41 0.42 -1.44", "Se -3.43 0.46 -1.98", "Se -1.31 -3.20 -1.98"], "next_states_found": [{"higher_by_eV": {"HSE06": 0.01}, "net_spin_μB": 0, "structure": "One Se lies 1.72 Å inwards and 0.44 Å sideways from a site of Se, with 3 Hf at 2.52 and 2.72 (×2) Å. A site of Se is empty, and around it Hf–Hf is 4.10, 4.44 and 4.78 Å, against 3.77 Å in the perfect sheet. A site of Se is empty, and around it Hf–Hf is 4.10, 4.44 and 4.78 Å, against 3.77 Å in the perfect sheet. The sheet bends by 0.3 Å across the cell."}, {"higher_by_eV": {"HSE06": 0.19}, "net_spin_μB": 4, "structure": "A site of Se is empty, and around it Hf–Hf is 3.70, 4.15 and 4.22 Å, against 3.77 Å in the perfect sheet. A site of Se is empty, and around it Hf–Hf is 4.31, 4.36 and 4.55 Å, against 3.77 Å in the perfect sheet. The two sites are 3.76 Å apart, in one plane of atoms. The sheet bends by 0.3 Å across the cell."}]}], "lowest_neutral_shapes_of_the_search": [{"method": "r²SCAN+rVV10, roughly, in the small cell", "above_the_lowest_eV": 0.0, "net_spin_μB": 0, "structure": "A site of Se is empty, and around it Hf–Hf is 4.14, 4.40 and 4.76 Å, against 3.75 Å in the perfect sheet. A site of Se is empty, and around it Hf–Hf is 4.14, 4.39 and 4.76 Å, against 3.75 Å in the perfect sheet. The two sites are 3.76 Å apart, in one plane of atoms. Of the host's atoms, these have drawn together: Hf–Hf from 3.75 to 3.40 Å (×2)."}, {"method": "r²SCAN+rVV10, roughly, in the small cell", "above_the_lowest_eV": 0.17, "net_spin_μB": 2, "structure": "A site of Se is empty, and around it Hf–Hf is 3.43, 3.68 and 3.74 Å, against 3.75 Å in the perfect sheet. A site of Se is empty, and around it Hf–Hf is 4.31, 4.38 and 4.41 Å, against 3.75 Å in the perfect sheet. The two sites are 3.76 Å apart, in one plane of atoms."}, {"method": "r²SCAN+rVV10, roughly, in the small cell", "above_the_lowest_eV": 0.47, "net_spin_μB": 0, "structure": "A site of Se is empty, and around it Hf–Hf is 3.67 (×2) and 3.75 Å, against 3.75 Å in the perfect sheet. A site of Se is empty, and around it Hf–Hf is 3.66, 3.69 and 3.75 Å, against 3.75 Å in the perfect sheet. The two sites are 3.76 Å apart, in one plane of atoms."}], "run_times": ["r²SCAN+rVV10 single point in our DFT code (36 atoms): 17 s on 4 vCPUs (AMD EPYC).", "r²SCAN+rVV10 rough relaxations of the search, up to eight in turn, in our DFT code, 17 runs (34 atoms): 42 to 1,185 s each on 4 vCPUs (AMD EPYC, Intel Xeon).", "relaxations with a learned potential, and not DFT (34 atoms): 5 s on one shared H100.", "relaxations with the learned potential PET-MAD, and not DFT (34 atoms): 108 s on 16 vCPUs (AMD EPYC).", "r²SCAN+rVV10 single point in our DFT code, 5 runs (106 to 108 atoms): 49 to 363 s each on 16 vCPUs (AMD EPYC, Intel Xeon).", "r²SCAN+rVV10 relaxation in our DFT code, 13 runs (106 atoms): 102 to 792 s each on 16 vCPUs (AMD EPYC, Intel Xeon).", "HSE06 single point in our DFT code (108 atoms): 14 s on one H200.", "HSE06 relaxation in our DFT code, 11 runs (106 atoms): 17 to 34 s each on one H200.", "HSE06 search for a lower electronic state in our DFT code, 3 runs (106 atoms): 43 to 57 s each on one H200.", "r²SCAN+rVV10 search for a lower electronic state in our DFT code, 3 runs (106 atoms): 319 to 1,435 s each on 16 vCPUs (AMD EPYC, Intel Xeon).", "screened hybrid single point in our DFT code (108 atoms): 35 s on one H200.", "screened hybrid single point with a search for a lower electronic state in our DFT code, 3 runs (106 atoms): 139 to 189 s each on one H200.", "rev-vdW-DF2 single point in our DFT code (108 atoms): 38 s on 16 vCPUs (AMD EPYC).", "rev-vdW-DF2 relaxation with a search for a lower electronic state in our DFT code, 3 runs (106 atoms): 95 to 407 s each on 16 vCPUs (AMD EPYC, Intel Xeon).", "r²SCAN+rVV10 spin–orbit single point in our DFT code (108 atoms): 21 s on one H100.", "r²SCAN+rVV10 spin–orbit single point with a search for a lower electronic state in our DFT code, 3 runs (106 atoms): 25 to 63 s each on one H200."]}